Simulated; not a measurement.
{"formula": "ScPt", "space_group": "Pm-3m", "property": "Raman spectrum", "method": {"name": "harmonic modes at Γ, from force constants by perturbation theory in r²SCAN", "program": "The DFT code, with our own scripts for the modes and their symmetries", "known_error": "In our tests on 8 metals, half of 23 measured Raman lines were met within 2.1%, but three were 13 to 15% off."}, "notes": ["The k-points can move a metal's low modes far: in our tests a denser mesh raised one by half in one metal, and made a large imaginary one real in another.", "The values leave out spin–orbit coupling.", "The remaining notes are on the crystal's structure and ground state.", "A real form can lie above another if it is made at high pressure or temperature. DFT can also misrank two forms, as r²SCAN puts rutile above anatase, and hcp Co above bcc."], "caution": "The crystal's structure or ground state is in some doubt; see the notes after the results.", "structure": {"cell": {"a": 3.285}, "sites": [["Sc", "1a", 0, 0, 0], ["Pt", "1b", 0.5, 0.5, 0.5]], "relaxed_in": "r²SCAN", "starting_structure": "a measured one from the Crystallography Open Database"}, "values": {"lines_allowed_by_symmetry": 0, "strongest_line_cm-1": null, "strongest_line_percent_of_area": null, "strongest_line_efficiency_1e-9_per_cm_per_sr": 0, "total_efficiency_1e-9_per_cm_per_sr": 0, "lines": [], "optical_modes_by_where_symmetry_allows_them": {"infrared": "T1u"}}, "ground_state": {"method": "r²SCAN", "program": "dft", "energy_above_hull_meV_per_atom": 15, "magnetic_order": "none"}, "notes_on_the_results": {"notes": ["There is no first-order Raman line. Weaker scattering by pairs of phonons isn't calculated.", "A separate calculation of its harmonic spectrum, by frozen waves, found no imaginary mode at its own wavevectors.", "The remaining notes are on the crystal's structure and ground state.", "The crystal lies 15 meV per atom above another structure of this formula, one from OQMD in space group Cmcm."]}, "run_times": {"this_property": ["r²SCAN DFPT Γ-point phonons with their ground state (2 atoms, 5,488 k-points): 31 s on 16 vCPUs (AMD EPYC)."]}}